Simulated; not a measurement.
{"formula": "Na2CaZnBi2", "space_group": "Pmc2_1", "property": "optical response and colour of a metal", "method": {"name": "r²SCAN+rVV10", "program": "dft", "known_error": "In our tests on 21 metals, its reflectance near 633 nm missed the measured one by 4 percentage points in the median, but by 19 to 28 in copper, TiN and AuAl₂, and in an earlier test by 38 in VN."}, "notes": ["The spectrum is that of independent particles, without local fields or spin–orbit coupling. The free electrons' damping isn't calculated, but taken as 0.1 eV. The transitions between bands are smeared by 0.1 eV, and their lifetimes, which would smooth peaks and dips, are left out.", "A reflectance is a flat surface's at normal incidence, and the colour is that of its mirror reflection in daylight. They and ε are means over polarisations. The film is free-standing and has that mean ε, and the sunlight is AM1.5G. The sphere is far smaller than the wavelength, and a value for a range is a mean over photon energy."], "caution": "Some of these results are doubtful; see the notes after them.", "structure": {"cell": {"a": 4.666, "b": 9.007, "c": 7.843}, "sites": [["Na", "2a", 0, 0.1616, 0], ["Na", "2b", 0.5, 0.0792, 0.3207], ["Ca", "2a", 0, 0.4559, 0.3523], ["Zn", "2b", 0.5, 0.3228, 0.7029], ["Bi", "2a", 0, 0.1726, 0.6045], ["Bi", "2b", 0.5, 0.3773, 0.0729]], "relaxed_in": "r²SCAN+rVV10", "starting_structure": "a calculated one from the Alexandria database"}, "values": {"unscreened_plasma_energy_of_free_electrons_eV": null, "polarisation_of_plasmon_and_onset": "none, as they are those of the mean ε", "lowest_plasmon_eV": null, "interband_onset_eV": null, "reflectance_percent": {"450 nm": 48, "550 nm": 45, "633 nm": 43, "650 nm": 43}, "permittivity_at_633_nm": {"ε1": 19, "ε2": 11}, "interband_ε2": {"0.5 eV": 2.6, "0.75 eV": 2.7, "1 eV": 2.9, "1.25 eV": 3.6, "1.5 eV": 4.7, "2 eV": 12, "3 eV": 18, "5 eV": 5.6}, "colour_CIELAB": {"L*": 73, "a*": 0, "b*": -2, "C*": 3}, "sunlight_absorbed_by_an_opaque_piece_percent": 59, "daylight_through_a_10_nm_film_percent": 25, "width_of_hyperbolic_range_eV": 0.0, "absorption_of_a_small_sphere_in_water_um2_per_um3": {"400 to 700 nm": 8.5, "700 to 1350 nm": 1.5}, "mean_interband_ε2_from_800_to_2500_nm": 3.3}, "ground_state": {"method": "r²SCAN+rVV10", "program": "dft", "energy_above_hull_meV_per_atom": 0, "magnetic_order": "none"}, "notes_on_the_results": {"notes": ["In this method it is a semimetal, whose few free carriers depend on how the Fermi level is smeared. Their plasma energy comes out about 0.2 eV (0.3 along a, 0.2 along b and 0.2 along c), which is too rough to count as a value, and the plasmon gets none either.", "Up to 8 eV, the mean ε₂ of the transitions between bands has a local peak of 19 at 2.8 eV. It is already over 1 at 0.3 eV, the lowest energy that is looked at, so no onset is given.", "At 633 nm, depending on the polarisation, it reflects 44% along a, 41% along b and 44% along c, a contrast of 3 points.", "The absorption of a small sphere of it in water has no strong, clear peak between 0.5 and 5 eV, but rises to 95 μm² per μm³ by 5 eV. The sphere's plasmon needs ε₁ near −3.5 and a small ε₂.", "From 3.29 eV to 3.58 eV, ε₁ is negative for one polarisation and positive for another. But to count as hyperbolic it has to be larger in size than ε₂ in both, and no such range is 0.05 eV wide. Within that stretch it comes nearest at 3.39 eV, where ε is 1.5 + 15i along a, −0.94 + 20i along b and −1.5 + 15i along c.", "The remaining notes are on the crystal's structure and ground state.", "The ground state's bands, in r²SCAN+rVV10, touch or overlap only slightly, and that functional can close a real gap."]}, "run_times": {"this_property": ["r²SCAN+rVV10 single point with independent-particle optics (12 atoms, 200 k-points, 100-point k-mesh for the optics, 171 bands, k·p interpolation between the k-points): 37 s on 16 vCPUs (AMD EPYC)."]}}